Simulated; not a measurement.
{"material": "Cmcm ScSi(111) on Fm-3m ThP(100)", "family": "joints between two conductors", "design": {"substrate": "ThP", "film": "ScSi", "fit": 1}, "method": "One abrupt interface between two stoichiometric slabs in vacuum, at 0 K, with the film strained to the substrate. Indices are on the axes of each space group's standard setting. Each crystal was relaxed beforehand in r²SCAN+rVV10 in VASP. The learned potential PET-MAD ranked its faces and endings, and with D3 chose the arrangement, and but for magnetic metals and some other magnets set the film's thinning and inner displacements and each slab's far face, which DFT holds as they are. r²SCAN+rVV10 in our DFT code (PAW, 480 eV, dipole correction) relaxed up to 6 Å on each side of the interface, and the same atoms of each slab alone, for up to three pairs of endings. The values are those of the pair with the highest work of separation less the cost of its two cuts, which is the potential's less what the bare slabs gain in DFT.", "check_against_measurements": {"summary": "The works were compared with published values for 30 pairs. The 6 pairs of solid elements, whose values rest on estimated surface energies, were 0.27 J/m² off (root mean square), but the 24 of a metal on a carbide, nitride or boride, mostly measured as liquid drops and then raised by 28% (the median by which the solid metals' calculated surface energies exceed their liquids' measured surface tensions), were 1.3 J/m² too high on average, and their differences hardly beat predicting none (1.15 against 1.26 J/m²). The work functions of 41 faces, nearly all of elements, were 0.31 eV off, and 0.11 eV too low on average. Works between other compounds, and the distance, are unchecked. About a fifth of the library was added after this comparison: most of its magnets, ordered alloys and semimetals, every crystal of over 24 atoms, and those with Pr, Nd or a noble gas.", "properties": {"work of separation": {"bar": "missed, with an error in a change of 1.18 J/m², against a bar of 0.45 and 1.44 for predicting no change", "least_change_taken_as_resolved": "1.45 J/m²"}, "contact potential": {"bar": "missed, with an error in a change of 0.41 eV, against a bar of 0.30 and 0.82 for predicting no change", "least_change_taken_as_resolved": "0.45 eV"}}}, "warnings": ["Nothing tests how far the two crystals would react in time, or whether this interface could be grown. Other faces, endings or oxygen contents can give very different values."], "substrate": {"formula": "ThP", "space_group": "Fm-3m", "lattice_lengths_A": [5.854, 5.854, 5.854], "face": "(100)", "cells_in_the_ending": 1, "outer_planes_before_relaxing": "ThP, ThP at 2.9 Å", "on_the_relaxed_bare_face": "each element's outermost atom lies at a depth of 0.0 Å for P and 0.2 Å for Th", "bare_work_function_eV": 2.9}, "film": {"formula": "ScSi", "space_group": "Cmcm", "lattice_lengths_A": [3.986, 9.885, 3.663], "face": "(111)", "cells_in_the_ending": 1, "outer_planes_before_relaxing": "ScSi, ScSi at 0.8 Å, ScSi at 2.7 Å", "on_the_relaxed_bare_face": "each element's outermost atom lies at a depth of 0.0 Å for Si and 0.3 Å for Sc", "note": "The lattice lengths are the unstrained crystal's, and the bare levels the strained film's.", "bare_work_function_eV": 4.16}, "fit": "4 cells of ScSi(111) on 6 of ThP(100), with [3-1-2] along [011], in 102.8 Å² and 128 atoms; the film is strained by −2.9% and −4.5% in the plane and +1.0% along its normal", "values": {"work_of_separation_J_per_m2": 1.71, "shortest_distance_across_A": 2.65, "contact_potential_eV": 1.26}, "standard_errors": {}, "definitions": {"work_of_separation_J_per_m2": "The energy to part the interface into two relaxed slabs, with the film still strained.", "shortest_distance_across_A": "The shortest distance between an atom of the substrate and one of the film.", "contact_potential_eV": "The film's work function less the substrate's, on the bare faces that join."}, "search": ["the learned potential PET-MAD, with D3's dispersion, relaxed 32 placings, and has a work of separation of 1.74 J/m² for this one", "ThP ends, before relaxing and in one cell of its face, in ThP, ThP at 2.9 Å", "ScSi ends, before relaxing and in one cell of its face, in ScSi, ScSi at 0.8 Å, ScSi at 2.7 Å"], "other_endings": [], "bonding": "shortest distance across 2.65 Å (Sc–P, the film's atom first); contacts within 1.17 times their covalent radii and 0.7 Å of both atoms' shortest: Sc–P 5.8 per nm² at 2.65–3.05 Å, Si–Th 7.8 per nm² at 2.85–3.62 Å, Sc–Th 3.9 per nm² at 3.35–3.67 Å", "structure": {"cell_A": [[8.279, 0.0, 0.0], [0.0, 12.419, 0.0], [0.0, 0.0, 35.84]], "symbols": "Th P Th P Th P Th P Th P Th P Th P Th P Th P Th P Th P Th P Th P Th P Th P Th P Th P Th P Th P Th P Th P Th P Th P Th P Si Sc Sc Si Si Sc Sc Si Si Sc Sc Si Si Sc Sc Si Si Sc Sc Si Si Sc Sc Si Si Sc Sc Si Si Sc Sc Si Si Sc Sc Si Si Sc Sc Si Si Sc Sc Si Si Sc Sc Si Si Sc Sc Si Si Sc Sc Si Si Sc Sc Si Si Sc Sc Si Si Sc Sc Si Si Sc Sc Si Si Sc Sc Si Si Sc Sc Si", "substrate_atoms": 48, "positions_from_the_learned_potential_A": [[2.08, 2.07, 6.77], [0.01, 12.42, 6.56], [0.0, 0.0, 9.56], [2.07, 2.07, 9.55], [2.06, 2.07, 12.42], [8.28, 12.42, 12.5], [0.01, 12.31, 15.43], [2.05, 2.0, 15.29], [2.08, 6.21, 6.77], [0.01, 4.14, 6.56], [0.0, 4.14, 9.56], [2.07, 6.21, 9.55], [2.08, 6.22, 12.48], [0.0, 4.15, 12.46], [0.07, 4.16, 15.33], [2.03, 6.29, 15.47], [2.08, 10.35, 6.77], [0.01, 8.28, 6.56], [0.0, 8.28, 9.56], [2.07, 10.35, 9.55], [2.08, 10.35, 12.46], [0.0, 8.28, 12.41], [8.22, 8.29, 15.22], [2.13, 10.34, 15.43], [6.22, 2.07, 6.77], [4.15, 12.42, 6.56], [4.14, 0.0, 9.56], [6.21, 2.07, 9.55], [6.22, 2.07, 12.5], [4.14, 0.01, 12.39], [4.15, 0.01, 15.2], [6.24, 2.09, 15.52], [6.22, 6.21, 6.77], [4.15, 4.14, 6.56], [4.14, 4.14, 9.56], [6.21, 6.21, 9.55], [6.2, 6.2, 12.51], [4.14, 4.14, 12.52], [4.07, 4.13, 15.4], [6.26, 6.16, 15.58], [6.22, 10.35, 6.77], [4.15, 8.28, 6.56], [4.14, 8.28, 9.56], [6.21, 10.35, 9.55], [6.21, 10.35, 12.4], [4.14, 8.27, 12.5], [4.18, 8.31, 15.43], [6.17, 10.38, 15.26], [2.32, 1.05, 29.28], [4.79, 12.37, 28.95], [3.99, 9.25, 28.36], [2.31, 11.33, 28.33], [3.92, 11.5, 26.53], [2.21, 1.1, 26.41], [1.38, 10.44, 25.79], [3.79, 9.33, 25.62], [1.32, 0.25, 23.94], [3.71, 11.57, 23.79], [2.9, 8.49, 23.18], [1.16, 10.49, 23.02], [2.79, 10.71, 21.28], [1.08, 0.3, 21.14], [4.4, 0.32, 20.64], [2.69, 8.55, 20.38], [0.19, 11.88, 18.55], [2.59, 10.71, 18.3], [5.98, 10.69, 17.87], [4.27, 0.29, 18.04], [2.32, 7.26, 29.28], [4.79, 6.16, 28.95], [3.99, 3.04, 28.36], [2.31, 5.12, 28.33], [3.92, 5.29, 26.53], [2.21, 7.31, 26.41], [1.38, 4.23, 25.79], [3.79, 3.12, 25.62], [1.32, 6.46, 23.94], [3.71, 5.36, 23.79], [2.9, 2.28, 23.18], [1.16, 4.28, 23.02], [2.82, 4.51, 21.36], [1.1, 6.54, 21.21], [4.4, 6.54, 20.57], [2.71, 2.35, 20.42], [0.19, 5.62, 18.78], [2.61, 4.57, 18.67], [6.03, 4.57, 18.03], [4.27, 6.45, 17.84], [6.46, 4.16, 29.28], [0.65, 3.05, 28.95], [8.13, 12.36, 28.36], [6.45, 2.01, 28.33], [8.06, 2.19, 26.53], [6.35, 4.2, 26.41], [5.52, 1.12, 25.79], [7.93, 0.02, 25.62], [5.46, 3.36, 23.94], [7.85, 2.26, 23.79], [7.04, 11.6, 23.18], [5.3, 1.18, 23.02], [6.93, 1.38, 21.29], [5.23, 3.42, 21.19], [0.25, 3.42, 20.68], [6.84, 11.66, 20.35], [4.32, 2.57, 18.66], [6.72, 1.46, 18.36], [1.9, 1.52, 17.88], [0.17, 3.43, 18.08], [6.46, 10.37, 29.28], [0.65, 9.26, 28.95], [8.13, 6.15, 28.36], [6.45, 8.22, 28.33], [8.06, 8.4, 26.53], [6.35, 10.41, 26.41], [5.52, 7.33, 25.79], [7.93, 6.23, 25.62], [5.46, 9.57, 23.94], [7.85, 8.46, 23.79], [7.04, 5.39, 23.18], [5.3, 7.39, 23.02], [6.95, 7.63, 21.33], [5.22, 9.62, 21.14], [0.26, 9.65, 20.55], [6.83, 5.45, 20.47], [4.32, 8.7, 18.6], [6.74, 7.61, 18.54], [1.83, 7.55, 17.98], [0.13, 9.59, 17.86]], "relaxed_positions_A": [[2.08, 2.07, 6.77], [0.01, 12.42, 6.56], [0.0, 0.0, 9.56], [2.07, 2.07, 9.55], [2.07, 2.09, 12.42], [8.28, 12.43, 12.5], [0.02, 12.34, 15.44], [2.05, 2.02, 15.31], [2.08, 6.21, 6.77], [0.01, 4.14, 6.56], [0.0, 4.14, 9.56], [2.07, 6.21, 9.55], [2.08, 6.22, 12.46], [0.0, 4.16, 12.48], [0.06, 4.17, 15.38], [2.02, 6.32, 15.42], [2.08, 10.35, 6.77], [0.01, 8.28, 6.56], [0.0, 8.28, 9.56], [2.07, 10.35, 9.55], [2.08, 10.35, 12.45], [0.0, 8.27, 12.42], [8.24, 8.35, 15.27], [2.15, 10.38, 15.36], [6.22, 2.07, 6.77], [4.15, 12.42, 6.56], [4.14, 0.0, 9.56], [6.21, 2.07, 9.55], [6.22, 2.09, 12.46], [4.15, 0.02, 12.4], [4.16, 0.02, 15.25], [6.25, 2.09, 15.43], [6.22, 6.21, 6.77], [4.15, 4.14, 6.56], [4.14, 4.14, 9.56], [6.21, 6.21, 9.55], [6.21, 6.21, 12.48], [4.15, 4.15, 12.53], [4.08, 4.13, 15.43], [6.25, 6.17, 15.52], [6.22, 10.35, 6.77], [4.15, 8.28, 6.56], [4.14, 8.28, 9.56], [6.21, 10.35, 9.55], [6.22, 10.35, 12.42], [4.15, 8.28, 12.52], [4.19, 8.33, 15.48], [6.17, 10.41, 15.28], [2.3, 1.04, 29.37], [4.77, 12.35, 29.04], [3.98, 9.24, 28.45], [2.29, 11.31, 28.43], [3.9, 11.49, 26.63], [2.19, 1.09, 26.51], [1.36, 10.42, 25.89], [3.78, 9.32, 25.72], [1.3, 0.24, 24.03], [3.7, 11.56, 23.88], [2.88, 8.48, 23.27], [1.14, 10.48, 23.12], [2.78, 10.68, 21.35], [1.07, 0.28, 21.23], [4.39, 0.31, 20.7], [2.67, 8.53, 20.43], [0.19, 11.87, 18.59], [2.57, 10.66, 18.23], [5.99, 10.67, 17.91], [4.25, 0.26, 18.09], [2.3, 7.25, 29.37], [4.77, 6.14, 29.04], [3.98, 3.03, 28.45], [2.29, 5.1, 28.43], [3.9, 5.28, 26.63], [2.19, 7.3, 26.51], [1.36, 4.21, 25.89], [3.78, 3.11, 25.72], [1.3, 6.45, 24.03], [3.7, 5.35, 23.88], [2.88, 2.27, 23.27], [1.14, 4.27, 23.12], [2.81, 4.49, 21.45], [1.09, 6.5, 21.28], [4.39, 6.53, 20.64], [2.7, 2.32, 20.5], [0.18, 5.6, 18.84], [2.59, 4.53, 18.76], [6.04, 4.57, 18.11], [4.25, 6.42, 17.89], [6.44, 4.14, 29.37], [0.63, 3.04, 29.04], [8.12, 12.34, 28.45], [6.43, 2.0, 28.43], [8.04, 2.18, 26.63], [6.33, 4.19, 26.51], [5.5, 1.11, 25.89], [7.92, 0.0, 25.72], [5.44, 3.35, 24.03], [7.84, 2.24, 23.88], [7.02, 11.58, 23.27], [5.28, 1.16, 23.12], [6.92, 1.37, 21.36], [5.21, 3.39, 21.26], [0.25, 3.41, 20.74], [6.83, 11.64, 20.42], [4.32, 2.56, 18.69], [6.7, 1.42, 18.37], [1.9, 1.51, 17.93], [0.15, 3.4, 18.13], [6.44, 10.35, 29.37], [0.63, 9.25, 29.04], [8.12, 6.13, 28.45], [6.43, 8.21, 28.43], [8.04, 8.39, 26.63], [6.33, 10.4, 26.51], [5.5, 7.32, 25.89], [7.92, 6.21, 25.72], [5.44, 9.56, 24.03], [7.84, 8.45, 23.88], [7.02, 5.37, 23.27], [5.28, 7.37, 23.12], [6.94, 7.61, 21.4], [5.21, 9.59, 21.21], [0.26, 9.64, 20.63], [6.82, 5.43, 20.55], [4.3, 8.69, 18.62], [6.72, 7.58, 18.6], [1.83, 7.5, 18.02], [0.11, 9.55, 17.93]], "largest_force_eV_per_A": 0.048}, "run_times": ["structure search with the learned potential PET-MAD and D3 (128 atoms): 128 s on 16 vCPUs (Intel Xeon).", "r²SCAN+rVV10 relaxation of a slab in our DFT code, 3 runs (48 to 128 atoms): 38 to 308 s each on 16 vCPUs (Intel Xeon).", "r²SCAN+rVV10 single point of a slab in our DFT code, 3 runs (48 to 128 atoms): 38 to 337 s each on 16 vCPUs (Intel Xeon)."]}